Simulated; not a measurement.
{"property": "capture of carriers at a defect's level", "host": "monoclinic HfO₂", "formula": "HfO2", "space_group": "P2_1/c", "defect": "N on a site of O next to a vacancy of O", "symbol": "N_O–v_O", "level": "(+3/+2)", "lies_on": "site 2 of O's 2 kinds (3 Hf at a mean 2.08 Å in the crystal) and site 2 of O's 2 kinds (3 Hf at a mean 2.08 Å in the crystal)", "method": "Every value is calculated by DFT, and not measured, in our plane-wave PAW DFT code. Each is under its method's name: the screened hybrid HSE06; DD-r²SCAN, which is r²SCAN with a share of 1/ε∞ = 0.22 of unscreened exact exchange; the middle-range hybrid HISS; or plain r²SCAN, whose gap is too narrow. The cell has 144 sites, on r²SCAN's lattice, with one mean-value k-point and smooth cutoffs centred on 510 eV (HSE06 and HISS) and 540 eV (DD-r²SCAN and r²SCAN). Each charge's start came from a search of many sites, shapes and spins in r²SCAN and HSE06, on an earlier build. HSE06 relaxed those starts. To find two states that a downhill path joins, one charge's structure is then given the other charge and relaxed. Each method relaxed both states at those spins, and followed each along the line through the minima, with closed shells kept unpolarised. Lower electronic states were searched for at both minima's structures, and not at the other points. The points take a looser SCF tolerance than the default, which moved a test's energy by under 0.2 meV. Where the carrier leaves its orbital on the defect, the difference of the two curves is extended as a straight line. Levels have Kumagai and Oba's correction (Phys. Rev. B 89, 195205), and count from that method's own band edges. The ions beyond the cell are added, as a second vibration that a point charge displaces, to the relaxation energies, Huang–Rhys factors, light, barriers and cross-sections. Cross-sections follow Alkauskas, Yan and Van de Walle (Phys. Rev. B 90, 075202), on each method's anharmonic curves. All take HSE06's electron–phonon coupling with the bands within 26 meV of the edge, uncorrected for the cell's charge, and a point charge's Sommerfeld factor at HSE06's harmonic mean mass. That analysis is by our own code. There is no spin–orbit coupling, dispersion term, vibrational entropy or narrowing of the gap by vibrations.", "lab_check": {"result": "This kind missed most of the marks that were set before it was compared with measurements. Only its levels passed. The figures are HSE06's, mostly for Si, Ge and GaN, and no gate oxide or silicon nitride was checked.", "levels": "Passed in HSE06 and DD-r²SCAN, and missed in the other two. 55 of 57 were found, and missed by 0.13 eV on average (10% of the gap), and by up to 0.67. DD-r²SCAN's missed by 0.13, HISS's by 0.18 and r²SCAN's by 0.28. Differences within a host missed by 0.14 eV, which is 90% of their mean size, though those over 0.2 eV had the right sign in 93% of pairs. The only three in oxides (Ga₂O₃ and ZnO) were all about 0.4 eV too shallow (34 to 71% of their depth). HSE06's gaps of GaN and AlN are 8% too narrow, and the other hybrids' 5 to 16% too wide. Oxides' gaps may be further off.", "relaxation_energies": "Missed. 20 were too large by 0.17 eV on average (53% of the measured mean), as an offset and not a factor, and the other hybrids' were larger still. In GaN about 0.07 eV of that comes from how the measured ones are defined. Changes within a host were good to 28%, and those over 0.1 eV had the right sign in 96% of pairs. Ten phonon energies were 37% too low, largely as they leave out the ions beyond the cell.", "light": "Missed. All 16 energies were too low, by 0.45 eV on average (17%; DD-r²SCAN's missed by 12% and HISS's by 11%) and by up to 1.3 in ZnO, though changes over 0.2 eV within a host all had the right sign. Ten widths in GaN were within 11% on average, but their order was unreliable.", "cross_sections": "Missed badly. 30 of 44 got a value. The 16 that release under three times their relaxation energy were off by a median factor of 10, and by up to 10⁵. The other 14 were off by a median factor of about 6,000, and by up to 10¹⁰ or more, nearly all too low, as were all 7 at attractive centres.", "barriers": "Missed. The cross-sections' own had a value for only 11, which missed by 0.02 eV on average, or as much as their size. Of the 16 classical barriers on the curves, 8 were under 0.1 eV, and the rest were 0.12 to 2.3 eV. So a high barrier or a small cross-section here doesn't show that the real capture is slow."}, "known_error": "A random sample, of 69 levels of 25 defects, was repeated in HSE06 in a cell about twice as large, at one k-point. In gaps over 2 eV the levels moved by 0.3% of the gap on average, the relaxation energies by 1.5% of their mean and the barriers by 5% of theirs. In narrower gaps those were 1.3%, 7% and 27%, the last mostly in a few cases. Cross-sections typically moved under twofold, but at worst by over 10⁵ (in Ge). By the later, fuller set of those repeats, about one in nine distances between the minima, and one in seven Huang–Rhys factors, moved by 10% or more. Searching 26 crossings in all coordinates changed their barriers by about 20% of their mean, and lowered 5 by over 0.1 eV. In a small cell, VASP's HSE06 repeated 172 sums of the two relaxation energies to 0.3% of their mean in the wider gaps, and to 0.5% in the narrower. In one more it ended in another electronic state, and was 55% higher. A barrier that rests on an extended curve is rough. Searching 61 defects again, with three times the random moves, found a lower state at 7 of their 183 stable charges (4%).", "definitions": "Q is the mass-weighted distance along the straight line from the higher charge's minimum (x = 0) to the lower's (x = 1). A charge's relaxation energy is its energy at the other's structure above its own minimum. Its phonon energy is from the cell's curvature along Q about that minimum, and its Huang–Rhys factor counts the phonons in its relaxation. A barrier on the curves is the least classical energy at which the two states meet, with the carrier at its band's edge. Tunnelling or a crossing off the line can make a real activation energy far lower, and a repulsive centre's field adds to it. Marcus's is (released − λ)²/4λ, for the mean relaxation energy λ, where the two are within twofold. A capture is inverted if it releases more than the final charge's relaxation energy. Light's energies are vertical ones, between the level and that band's edge. They're given where they lie in the gap and both charges keep the carrier on the defect, and don't show that it glows. A width is at half height, for a Gaussian. It takes one vibration along the line for all those in the cell, and so is narrower than they would give wherever soft and stiff ones both take part. A cross-section is for direct capture by many phonons alone, into one final structure, and is the coefficient over √(3kT/m), with the density-of-states mass. It leaves out capture through excited or hydrogen-like states, other vibrations, Auger capture and light, so a real one can be far larger. The carrier is taken to be in its band, though many oxides trap holes by themselves. A host's atom between the sites, with an empty site beside it, has sometimes just swung aside by about 1 Å, with its bonds whole. A small v is a vacancy.", "notes_with_values_in_HSE06_unless_they_name_another_method": ["In this host HSE06 traps a hole with no defect, about 0.11 eV from its band's edge. So a defect binds one only by as much as its level is deeper than that.", "Some of these results are doubtful; see the notes after them."], "band_gap_eV": {"HSE06": 5.72, "DD-r²SCAN": 6.58, "HISS": 6.58, "r²SCAN": 4.59}, "level_above_valence_band_eV": {"HSE06": 3.73, "DD-r²SCAN": 4.15, "HISS": 4.33, "r²SCAN": 2.95}, "distance_between_the_minima_u½Å": {"HSE06": 3.62, "DD-r²SCAN": 3.63, "HISS": 3.64, "r²SCAN": 3.57}, "longest_move_of_an_atom_Å": {"HSE06": 0.22, "DD-r²SCAN": 0.22, "HISS": 0.22, "r²SCAN": 0.21}, "part_of_each_relaxation_energy_from_ions_beyond_the_cell_eV": 0.28, "states": [{"charge": 3, "net_spin_μB": 0, "structure_in_HSE06": "One N lies 0.70 Å from a 3-fold site of O, with 1 O at 1.49 Å and 3 Hf at 2.15 to 2.31 Å. A 3-fold site of O is empty, 2.45 Å from the N. Of the host's other atoms, these have drawn apart: Hf–O from 2.14 to 3.02 Å.", "relaxation_energy_eV": {"HSE06": 1.23, "DD-r²SCAN": 1.28, "HISS": 1.33, "r²SCAN": 1.16}, "phonon_energy_meV": {"HSE06": 25, "DD-r²SCAN": 25, "HISS": 26, "r²SCAN": 24}, "Huang_Rhys_factor": {"HSE06": 42.0, "DD-r²SCAN": 43.0, "HISS": 44.0, "r²SCAN": 40.0}}, {"charge": 2, "net_spin_μB": 1, "structure_in_HSE06": "One N lies 0.66 Å from a 3-fold site of O, with 1 O at 1.49 Å and 3 Hf at 2.15 to 2.25 Å. A 3-fold site of O is empty, 2.53 Å from the N. Of the host's other atoms, these have drawn apart: Hf–O from 2.14 to 3.02 Å.", "relaxation_energy_eV": {"HSE06": 1.19, "DD-r²SCAN": 1.25, "HISS": 1.29, "r²SCAN": 1.1}, "phonon_energy_meV": {"HSE06": 25, "DD-r²SCAN": 26, "HISS": 26, "r²SCAN": 24}, "Huang_Rhys_factor": {"HSE06": 40.0, "DD-r²SCAN": 41.0, "HISS": 42.0, "r²SCAN": 37.0}}], "electron_capture": {"reaction": "N_O–v_O(+3) + e⁻ → N_O–v_O(+2)", "centre": "attractive", "energy_released_eV": {"HSE06": 1.99, "DD-r²SCAN": 2.43, "HISS": 2.24, "r²SCAN": 1.64}, "barrier_rests_on_an_extended_curve_in": "HSE06, DD-r²SCAN and r²SCAN", "barrier_on_the_curves_eV": {"r²SCAN": 0.08}, "Marcus's_barrier_eV": {"HSE06": 0.12, "DD-r²SCAN": 0.27, "HISS": 0.17, "r²SCAN": 0.06}, "emitted_light_eV": {"HSE06": 0.8, "DD-r²SCAN": 1.18, "HISS": 0.95, "r²SCAN": 0.54}, "its_width_at_0_K_eV": {"HSE06": 0.48, "DD-r²SCAN": 0.5, "HISS": 0.51}, "absorbed_light_that_frees_the_carrier_eV": {"HSE06": 3.22, "DD-r²SCAN": 3.71, "HISS": 3.57, "r²SCAN": 2.8}, "doubts_on_the_cross_section": "With the coupling at N_O–v_O(+3) instead, HSE06 gives 3e-17 cm². An attractive centre often captures much faster through its hydrogen-like states.", "direct_multiphonon_cross_section_at_300_K_cm²": {"HSE06": 8e-16, "DD-r²SCAN": 7.2e-18, "HISS": 1.7e-16, "r²SCAN": 5.2e-15}, "its_range_among_the_hybrids_in_decades": 2.0, "in_HSE06": {"coupling_eV_per_u½Å": 0.0059, "coupling_taken_at": "N_O–v_O(+2)", "Sommerfeld_factor_at_300_K": 31.0, "coefficient_at_300_K_cm³_per_s": 7.5e-09, "cross_section_cm²": {"150 K": 5.3e-16, "450 K": 1.2e-15}, "its_activation_energy_near_300_K_eV": 0.03}}, "hole_capture": {"reaction": "N_O–v_O(+2) + h⁺ → N_O–v_O(+3)", "centre": "repulsive", "energy_released_eV": {"HSE06": 3.73, "DD-r²SCAN": 4.15, "HISS": 4.33, "r²SCAN": 2.95}, "Marcus's_barrier_eV": {"HSE06": 1.31, "DD-r²SCAN": 1.65, "HISS": 1.74, "r²SCAN": 0.73}, "emitted_light_eV": {"HSE06": 2.5, "DD-r²SCAN": 2.87, "HISS": 3.0, "r²SCAN": 1.78}, "its_width_at_0_K_eV": {"HSE06": 0.51, "DD-r²SCAN": 0.52, "HISS": 0.53, "r²SCAN": 0.49}, "absorbed_light_that_frees_the_carrier_eV": {"HSE06": 4.92, "DD-r²SCAN": 5.4, "HISS": 5.63, "r²SCAN": 4.05}, "doubts_on_the_cross_section": "In HSE06 the capture releases over three times its relaxation energy, where one vibration gives far too little, and other routes usually take over. The coupling along the line is very weak, as it is where symmetry forbids it, so other vibrations, or a band just past the edge, may carry the capture. A point charge overstates the repulsion of so heavy or weakly screened a carrier.", "direct_multiphonon_cross_section_at_300_K_cm²": {"HSE06": "under 1e-24", "DD-r²SCAN": "under 1e-24", "HISS": "under 1e-24", "r²SCAN": "under 1e-24"}, "in_HSE06": {"coupling_eV_per_u½Å": 0.0026, "coupling_taken_at": "N_O–v_O(+3)", "Sommerfeld_factor_at_300_K": 6.9e-06}}, "agreement_between_methods": {"the_level_lies": {"in the gap's upper half": "HSE06, DD-r²SCAN, HISS and r²SCAN"}, "the_lower_barrier_on_the_curves_is": {"the electron's": "HSE06, DD-r²SCAN, HISS and r²SCAN"}, "the_electron's_capture_is": {"inverted": "HSE06, DD-r²SCAN, HISS and r²SCAN"}, "the_hole's_capture_is": {"inverted": "HSE06, DD-r²SCAN, HISS and r²SCAN"}, "range_of_λ_among_the_hybrids_as_percent_of_its_mean": 8}, "atoms_in_HSE06": {"orbital_that_takes_the_carrier": "By Löwdin's projections at x = 0.5 and one k-point, which can make like atoms differ, it has 28% on Hf1 (mostly d), 22% on Hf3 (mostly d) and 22% on Hf4 (mostly d), and 3% on the half of the atoms that is furthest from the defect.", "bonds_and_near_distances_that_change_most_Å_from_+3_to_+2": ["Hf3–Hf1 4.322 → 4.063", "Hf4–Hf3 3.775 → 3.549", "Hf4–Hf1 3.628 → 3.452", "Hf6–O2 2.387 → 2.226", "O11–Hf3 2.032 → 2.135", "Hf1–O9 2.097 → 2.178", "Hf7–O3 2.177 → 2.110", "Hf4–O10 2.026 → 2.083", "Hf5–N1 2.311 → 2.254"], "shortest_distances_between_a_vacancy's_neighbours_Å": ["Hf–Hf 3.63 → 3.45 (3.31 in the perfect crystal)", "Hf–Hf 3.78 → 3.55 (3.41 in the perfect crystal)", "Hf–Hf 4.32 → 4.06 (3.91 in the perfect crystal)"], "columns": "atom | place at x = 0, in Å from the defect's middle | move to x = 1, in Å | moments at x = 0 and 1, in μB | Bader charges likewise", "nearest_atoms": ["N1 | -0.14 1.02 -0.66 | 0.01 0.08 -0.03 | 0.00 0.03 | -1.01 -1.01", "O1 | -0.02 0.68 -2.11 | 0.01 0.02 -0.01 | 0.00 0.00 | -0.96 -0.96", "O2 | 2.08 -1.46 1.46 | 0.20 -0.03 0.08 | 0.00 0.04 | -1.42 -1.45", "Hf1 | -1.83 0.11 0.31 | 0.13 -0.05 0.03 | 0.00 0.24 | 2.69 2.53", "Hf2 | 1.33 2.62 -0.08 | 0.01 0.01 -0.02 | 0.00 0.01 | 2.75 2.74", "Hf3 | 1.41 -2.72 -0.14 | -0.07 0.10 0.07 | 0.00 0.23 | 2.74 2.58", "Hf4 | 0.90 -0.26 2.67 | -0.01 -0.06 -0.08 | 0.00 0.22 | 2.76 2.54", "Hf5 | -1.25 2.33 -2.21 | -0.01 0.00 0.00 | 0.00 0.01 | 2.72 2.72", "O3 | -0.77 0.73 2.00 | 0.01 0.06 0.05 | 0.00 0.02 | -1.38 -1.39", "O4 | 0.57 -1.87 -1.83 | 0.00 -0.02 -0.04 | 0.00 0.02 | -1.36 -1.36", "O5 | -0.45 -3.48 -0.22 | 0.01 -0.08 -0.05 | 0.00 0.02 | -1.37 -1.37", "O6 | 0.53 3.29 -1.93 | 0.00 0.03 -0.02 | 0.00 0.00 | -1.36 -1.36", "O7 | 2.49 1.09 -1.24 | 0.01 0.01 -0.01 | 0.00 0.00 | -1.39 -1.39", "O8 | -0.31 -1.80 3.21 | 0.00 -0.02 0.03 | 0.00 0.02 | -1.37 -1.38", "O9 | -2.79 1.14 -1.24 | 0.03 -0.02 0.00 | 0.00 0.01 | -1.40 -1.40", "O10 | 1.56 1.11 4.01 | -0.02 -0.02 -0.04 | 0.00 0.01 | -1.39 -1.40", "Hf6 | 3.07 -2.99 3.00 | 0.00 0.01 -0.01 | 0.00 0.01 | 2.78 2.78", "O11 | 2.41 -4.10 -1.25 | -0.03 0.02 0.02 | 0.00 0.01 | -1.39 -1.40"]}, "curves_in_HSE06": {"columns": "x | Q in u½Å | the cell's energy in eV above its own minimum, of N_O–v_O(+3) | of N_O–v_O(+2). Brackets mark a point that the curve leaves out, as one charge's electrons are changing their state there or before it, and a dash one that wasn't obtained.", "points": ["-1.63 | -5.89 | 2.605 | –", "-1.20 | -4.34 | 1.404 | –", "-0.79 | -2.86 | 0.602 | (2.223)", "-0.38 | -1.39 | 0.141 | (1.603)", "0.00 | 0.00 | 0.000 | 0.909", "0.25 | 0.91 | 0.060 | 0.527", "0.50 | 1.81 | 0.239 | 0.239", "0.75 | 2.72 | 0.536 | 0.061", "1.00 | 3.62 | 0.951 | 0.000", "1.38 | 5.00 | 1.807 | 0.147", "1.77 | 6.39 | 2.949 | 0.608", "2.15 | 7.80 | 4.374 | 1.407", "2.56 | 9.26 | 6.136 | 2.607"]}, "host_crystal": {"primitive_cell_Å": ["5.1136 0.0000 -0.0068", "0.0000 5.1816 0.0000", "-0.8647 0.0000 5.2237"], "supercell_matrix": [[-1, 2, -1], [1, 2, 1], [2, -1, -1]], "nearest_image_Å": 12.4, "means_over_directions_in_r²SCAN": {"optical_permittivity": 4.55, "static_permittivity": 17.6, "mean_longitudinal_optical_phonon_meV": 83}, "masses_of_one_band_and_valley_in_HSE06": {"electron": {"density_of_states": 1.6, "harmonic_mean": 1.3}, "hole": {"density_of_states": 3.1, "harmonic_mean": 2.7}}}, "notes_on_the_results": {"notes_with_values_in_HSE06_unless_they_name_another_method": ["This N_O–v_O(+2) lies 2.25 eV above the lowest that was found at that charge, and so is metastable. The level between the two charges' lowest states is at 1.48 eV from the valence band's edge.", "N_O–v_O(+2) is never the lowest charge (a negative U), by at least 0.19 eV: +3 and +1 are equal at 1.29 eV from the valence band's edge, though their lowest states and its own aren't all on one kind of site."]}, "run_times": ["HSE06 relaxation and search for lower electronic states in our DFT code, 4 runs (143 atoms): 30 to 35 s each on one H100.", "HSE06 in our DFT code: both charges' relaxations, the points of both curves, and the searches for lower electronic states (143 atoms): 283 s on one H100.", "HSE06 relaxation of the perfect supercell, and band edges in the primitive cell, in our DFT code (144 atoms): 19 s on one H200.", "HSE06 electron–phonon couplings with the band edges in our DFT code (143 atoms): 150 s on one H100.", "DD-r²SCAN in our DFT code: both charges' relaxations, the points of both curves, and the searches for lower electronic states (143 atoms): 270 s on one H100.", "DD-r²SCAN relaxation of the perfect supercell, and band edges in the primitive cell, in our DFT code (144 atoms): 17 s on one H200.", "HISS in our DFT code: both charges' relaxations, the points of both curves, and the searches for lower electronic states (143 atoms): 268 s on one H100.", "HISS relaxation of the perfect supercell, and band edges in the primitive cell, in our DFT code (144 atoms): 49 s on one H200.", "r²SCAN in our DFT code: both charges' relaxations, the points of both curves, and the searches for lower electronic states (143 atoms): 1,030 s on 32 vCPUs (AMD EPYC 9755).", "r²SCAN relaxation of the perfect supercell, and band edges in the primitive cell, in our DFT code (144 atoms): 20 s on 32 vCPUs (AMD EPYC)."]}